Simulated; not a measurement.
{"formula": "Sr4AsBr5", "space_group": "C2/m", "property": "orbital make-up of the electronic states", "method": {"name": "r²SCAN+rVV10, with Löwdin's projections of the states", "program": "our DFT code", "known_error": "In our tests on 61 crystals, our DFT code and VASP agreed within 0.05 eV on a centre and 1 point on a share nine times in ten, but another choice of orbitals often changes a share by 10 to 60% of itself, and typically moves a centre by 0.1 eV, or by 0.3 for an early metal's d and 0.7 for a metal's p."}, "notes": ["Our DFT code projects the states on free atoms' orbitals, made orthogonal by Löwdin's method, and our own script averages over energy, so counts and shares are approximate.", "A shell's centre is the mean energy of the middle 80% of its filled states, over all its element's atoms, and its marks are the means around their 10% and 90% points. Its count includes its share of the bonds, so a formally empty shell has one too.", "Energies are from the valence-band top, and states are counted down to −17 eV. A shell may have gaps between its marks, so its centre is a mean and needn't be a level. Weight in a distant band can pull a mark far out, and the centre too.", "The shares of the highest filled and the lowest empty state are means over any states that are degenerate with them. Those within 0.3 eV can differ, since a flatter band nearby can outweigh that state.", "The rest of the states lies in shells that aren't named, such as most elements' outer s, or in no orbital, as between the atoms. Most metals' empty p shells aren't projected on, so their neighbours' counts and shares take in part of that weight.", "The empty d shell of Sr is projected on for the shares, and not for the counts.", "The d shell of Sr is wide enough to take in part of the neighbours' states, so its weight in the filled states can be too high.", "These states are calculated without spin–orbit coupling, which would split Br 4p.", "The remaining notes are on the crystal's structure and ground state.", "The gap of a halide in r²SCAN+rVV10 is typically 25 to 35% too narrow, by our tests."], "values": {"filled_shells": {"As 4s": {"electrons_per_atom": 1.8, "centre_eV": -8.74, "lower_mark_eV": -8.8, "upper_mark_eV": -8.7}, "As 4p": {"electrons_per_atom": 5.0, "centre_eV": -0.62, "lower_mark_eV": -1.0, "upper_mark_eV": -0.3}, "Br 4p": {"electrons_per_atom": 5.7, "centre_eV": -3.67, "lower_mark_eV": -4.4, "upper_mark_eV": -3.0}}, "shares_within_0.3_eV_of_the_valence_band_top_percent": {"As 4p": 69, "Sr 4d": 26, "Br 4p": 2, "the rest": 3}, "shares_within_0.3_eV_of_the_conduction_band_bottom_percent": {"Sr 4d": 89, "Br 4p": 3, "As 4p": 1, "the rest": 7}, "shares_of_the_highest_filled_state_percent": {"As 4p": 72, "Sr 4d": 23, "Br 4p": 3, "the rest": 2}, "shares_of_the_lowest_empty_state_percent": {"Sr 4d": 93, "Br 4p": 1, "the rest": 6}}, "structure": {"cell": {"a": 19.257, "b": 4.507, "c": 8.607, "beta": 108.7}, "sites": [["Sr", "4i", 0.168, 0, 0.1256], ["Sr", "4i", 0.497, 0, 0.7568], ["As", "2a", 0, 0, 0], ["Br", "2c", 0, 0, 0.5], ["Br", "4i", 0.3318, 0, 0.1305], ["Br", "4i", 0.3285, 0, 0.6358]], "relaxed_in": "r²SCAN+rVV10", "starting_structure": "a calculated one from the Alexandria database"}, "ground_state": {"method": "r²SCAN+rVV10", "program": "our DFT code", "energy_above_hull_meV_per_atom": 20, "magnetic_order": "none"}, "run_times": {"this_property": ["Our DFT code, r²SCAN+rVV10 single point with density of states, 2 runs (10 atoms, 108 k-points, 1,183-point k-mesh for the density of states): 33 to 52 s each on 16 vCPUs (AMD EPYC).", "Of these, the runs added for the analysis of the shells (methods run: r²SCAN+rVV10) used 8.8 vCPU-minutes.", "Of these, the runs added for the analysis of the band edges (methods run: r²SCAN+rVV10) used 14 vCPU-minutes.", "A calculation may also rest on runs that weren't added for it."]}}